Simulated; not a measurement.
{"formula": "ZnTi(BO3)2", "space_group": "P2_1/c", "property": "point defect", "of": {"defect": "Li on Zn's site"}, "method": {"name": "DD-RSH-CAM supercell at one k-point, with the atoms held where r²SCAN left them after a search in PBEsol, and corrected for its size", "program": "VASP 6.6.1, with our DFT code for the band gap and the permittivities, and pydefect 0.10.1 for the correction", "known_error": "Four deep acceptors' levels were 0.4 to 1.2 eV deeper than measured."}, "notes": ["Charges from +1 to −1 were calculated, in a supercell of 120 atoms whose images lie 10.5 Å apart. There, at one mean-value k-point, away from Γ, VASP relaxed nine defect structures with PBEsol, and then, with r²SCAN, the best at each charge that the defect held. A relaxation stops, often at its first step in the second functional, once it is predicted to gain under 4 meV more in the first or 8 meV in the second, and that gain is counted. One that runs out of steps may have up to 50 meV left. The size correction (after Kumagai and Oba) uses a static permittivity of 17 to 26 by axis.", "VASP then ran DD-RSH-CAM on three of the defect's structures and on the perfect cell, with the atoms held. Those are the states that were stable in r²SCAN or might become so, and the hybrid hasn't tested any other charge. The valence-band top is the perfect cell's highest level, moved by r²SCAN's step from its k-point to the true top, and the gap of 6.0 eV is DD-RSH-CAM's by our DFT code. DD-RSH-CAM's share of exact exchange falls from 100% at short range to 23% at long range, which is the inverse of the crystal's electronic permittivity, and is half way between at 0.3 Å. Where a band edge is made of d levels whose shell isn't full, DD-RSH-CAM's gap can be far too wide: by 1 to 3 eV in the monoxides from MnO to NiO (Liu et al., 2020, J. Phys.: Condens. Matter 32, 015502). In our tests it is 0.7 eV too wide in TiO₂, whose shell is empty, and in LiCoO₂, whose cobalt has no moment, it is 6.5 eV where HSE06 gives 4.2.", "This Li has no valence electron left to give once the defect's charge is −1, so at +1 the further holes are on the host's atoms. Only the nearest neighbours are listed, so longer bonds may be left out.", "The remaining notes are on the crystal's structure and ground state.", "In a wide-gap oxide of Ti, V, Nb, Ta, Mo or W, the gap in r²SCAN is typically 0 to 15% below the measured edge of absorption, by our tests."], "caution": "Some of these results are doubtful; see the notes after them.", "values": {"host_band_gap_eV": 5.96, "stable_charges": [1, 0, -1], "further_charges_may_be_stable": true, "transition_levels": [{"charges": "+1/0", "above_valence_band_eV": 0.37, "below_conduction_band_eV": 5.59}, {"charges": "0/-1", "above_valence_band_eV": 1.8, "below_conduction_band_eV": 4.16}]}, "structure": {"cell": {"a": 4.433, "b": 5.65, "c": 8.614, "beta": 119.54}, "sites": [["Zn", "2a", 0, 0, 0], ["Ti", "2d", 0.5, 0, 0.5], ["B", "4e", 0.2483, 0.1294, 0.7472], ["O", "4e", 0.0642, 0.6735, 0.904], ["O", "4e", 0.2742, 0.1959, 0.9081], ["O", "4e", 0.4766, 0.5385, 0.7628]], "relaxed_in": "r²SCAN", "starting_structure": "a calculated one from the Open Quantum Materials Database"}, "ground_state": {"method": "r²SCAN", "program": "our DFT code", "energy_above_hull_meV_per_atom": 72, "magnetic_order": "none"}, "notes_on_the_results": {"notes": ["As the Fermi level rises through the gap, the defect's charge goes from +1 to 0, then −1. (+1/0) lies 0.37 eV above the valence-band top and 5.59 eV below the conduction-band bottom. (0/−1) lies 1.80 eV above the valence-band top and 4.16 eV below the conduction-band bottom.", "Counting from the valence-band top, the study from r²SCAN's energies, in HSE06's gap of 4.4 eV, has (0/−1) at 1.00 eV. That puts (0/−1) 3.38 eV below HSE06's conduction-band bottom. That study's energy at a charge of 0 isn't plain r²SCAN's, whose self-interaction tends to spread a carrier. The trapped hole's energy is taken from its orbital, as calculated in the same structure without that carrier.", "At a charge of −1, it has 6 O at 2.09 to 2.28 Å, where Zn had 6 O at 2.07 to 2.22 Å. At a charge of 0, with one unpaired electron and 73% of the atoms' spin on one O, it has 6 O at 2.08 to 2.30 Å, where Zn had 6 O at 2.07 to 2.22 Å. At a charge of +1, it has 6 O at 1.95 to 2.29 Å, where Zn had 6 O at 2.07 to 2.22 Å.", "At a charge of 0, DD-RSH-CAM leaves a force of 1.8 eV/Å, net of any in the perfect cell, on an atom, so that state might gain up to some tenths of an eV by relaxing. With self-interaction taken out, the study in r²SCAN traps a hole 1.00 eV from the valence-band top, at a charge of 0. Methods can differ by half an eV or more on such a carrier, even on one structure.", "No starting structure put a second hole into the first one's distortion, so a state with two may lie lower than any here, which would deepen its level or add one.", "In the study in r²SCAN, the last hole at a charge of +1 is bound hardly more deeply, if at all, than one that traps itself in the perfect crystal, which gains 0.75 eV with its self-interaction avoided. So it may belong or pass to the host, and that charge may not be stable."]}, "run_times": {"this_property": ["Our DFT code, r²SCAN DFPT permittivity and Born charges with their ground state (20 atoms, 48 k-points, further k-points of its own for the field's response): 12 s on 16 vCPUs (Intel Xeon).", "Our DFT code, RPA@r²SCAN dielectric matrix at one q-point with its ground state (20 atoms, 4 k-points, 783 empty bands, 150 eV screening cutoff): 29 s on 16 vCPUs (Intel Xeon).", "Our DFT code, DD-RSH-CAM single point (20 atoms, 36 k-points): 38 s on 16 vCPUs (Intel Xeon).", "Our DFT code, DD-RSH-CAM's screened stand-in single point with band energies (20 atoms, 36 k-points, bands at 5 k-points): 97 s on 16 vCPUs (Intel Xeon).", "Our DFT code, r²SCAN single point (20 atoms, 48 k-points): 5 s on 4 vCPUs (AMD EPYC).", "Our DFT code, HSE06 single point with band energies (20 atoms, 36 k-points, bands at 5 k-points): 2.6 min on 16 vCPUs (Intel Xeon).", "Our DFT code, r²SCAN single point with band energies (20 atoms, 96 k-points, bands at 4 k-points): 15 s on 4 vCPUs (Intel Xeon).", "Our DFT code, r²SCAN DFPT Γ-point phonons, permittivity and Born charges with their ground state (20 atoms, 48 k-points, further k-points of its own for the field's response): 46 s on 16 vCPUs (Intel Xeon).", "pydefect, finite-size charge corrections, 18 runs: 2 to 4 s each on 4 vCPUs (AMD EPYC), summing to 43 s.", "Its runs, timed or not, include those on the perfect crystal, and the semilocal search for the defect's structures."]}}